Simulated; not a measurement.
{"formula": "Ca3Au2In", "space_group": "P4/mmm", "property": "Bader charges", "method": {"name": "r²SCAN, with Bader's analysis of the density", "program": "our DFT code", "known_error": "In our tests on over 100 crystals, our DFT code's and VASP's mean charges of an element differed by 0.01 e in the median, and by about 0.3 e at most, in perchlorates, where our DFT code's match a calculation with all the electrons."}, "notes": ["A Bader charge is not an oxidation state: in a salt it's usually smaller, and in an alloy it also counts how the atoms share the space.", "Our own script averages the atoms' charges, and gives any maximum of the density on a bond between two like atoms of a non-metal or metalloid to those atoms.", "Electrons between the atoms, as in an electride, count as an atom's unless the density has a maximum there.", "The values leave out spin–orbit coupling."], "structure": {"cell": {"a": 3.602, "c": 11.582}, "sites": [["Ca", "1a", 0, 0, 0], ["Ca", "2g", 0, 0, 0.3132], ["Au", "2h", 0.5, 0.5, 0.1594], ["In", "1d", 0.5, 0.5, 0.5]], "relaxed_in": "r²SCAN", "starting_structure": "a calculated one from the Alexandria database"}, "values": {"mean_charges_e": {"Ca": 1.36, "Au": -1.44, "In": -1.21}, "mean_basin_volumes_Å3": {"Ca": 14.3, "Au": 34.1, "In": 39.1}}, "ground_state": {"method": "r²SCAN", "program": "our DFT code", "energy_above_hull_meV_per_atom": 32, "magnetic_order": "none"}, "run_times": {"this_property": ["Our DFT code, r²SCAN single point with Bader charges (6 atoms, 588 k-points): 17 s on 4 vCPUs (AMD EPYC)."]}}